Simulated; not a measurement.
{"material": "amorphous SiO₂/largely crystalline HfO₂ with an oxide layer of 75% Sr and 25% Al", "family": "dipole layers between amorphous silica and largely crystalline hafnia", "design": {"dopant": "Al", "codopant": "Sr", "share": 75}, "added_cations_1e14_per_cm2": {"Al": 1.81, "Sr": 5.44}, "method": "Learned potentials made this structure. NEP89 quenched the two films, and PET-MAD relaxed them, and then, with every mass set to 25 u, melted the middle of the stack at 5000 K, held it at 3200 K for 4.5 ps, cooled it to 1400 K in 9 ps and then to 100 K, and relaxed it. r²SCAN at 500 eV (PAW, Γ point, dipole correction) then relaxed it for up to 12 steps, towards 0.12 eV/Å. Atoms tagged 0 stayed where the potentials put them, and those tagged 2 moved as one body. The undoped stacks' and crystalline oxides' values were calculated beforehand in the DFT code, with the same PAW files. A threshold shift is the vacuum step of a blank, which is the same stack with a layer of HfO₂, less this stack's.", "check_against_measurements": "This method missed its check: for six elements, differences between mean shifts were 0.32 V off, where 0.25 was allowed and predicting no change gives 0.44. That supports a large change's direction, and not its size. The other quantities are unchecked. Measured with Al alone, in other stacks: +40 mV for each 10¹⁴/cm² (Suarez-Segovia et al., IEEE Electron Device Letters), and +0.12 V for 0.56 nm of its oxide (Zheng et al., IEEE Transactions on Electron Devices, 2022). Measured with Sr alone, in other stacks: the most negative of five caps of unknown dose (Kirsch et al., Applied Physics Letters, 2008), whose shifts were 0.25 to 0.6 V in size (Sivasubramani et al., VLSI Symposium 2007).", "limits": "There is no silicon channel, gate metal or fixed charge, and the layer was put at the interface by hand. The potentials have no explicit long-range electrostatics. PET-MAD's energies favour large dipoles more than r²SCAN's do, so it probably exaggerates differences between layers. The slab's free faces can set its gap. The melt's height is fixed by an assumed volume for each oxide, which the added thickness mostly repeats.", "note": "This is one small glass. Its step scatters from glass to glass by 0.6 to 1.2 V, depending on the layer, so only the mean of many is a prediction. A state's shares are as the DFT code divides it among the atoms, and another division would give other shares.", "zero_of_the_shifts": "The blank only adds HfO₂ to HfO₂, which should shift nothing, yet its vacuum step lies 0.26 ± 0.05 V from that of the stack with no layer, for an unknown cause. So the zero of these shifts is unsure by about that much, and those from the blank were mostly more negative than the measured ones.", "threshold_shift_of_all_cells_V": {"mean": -0.864, "standard_error": 0.083, "cells": 128, "mean_from_the_stack_with_no_layer": -0.599}, "r2SCAN": {"vacuum_step_hafnia_less_silica_eV": -1.257, "slab_gap_eV": 3.904, "highest_filled_state_shares": {"O": 0.94, "Si": 0.04, "Hf": 0.0, "Al": 0.0, "Sr": 0.01}, "lowest_empty_state_shares": {"O": 0.41, "Si": 0.0, "Hf": 0.59, "Al": 0.0, "Sr": 0.0}, "threshold_shift_V": -0.387, "largest_force_left_eV_per_angstrom": 0.104, "dopants": {"Al": {"effective_coordination_number": 4.41, "oxygen_bond_angstrom": 1.817, "share_of_its_oxygens_on_Si": 0.56, "share_of_its_oxygens_on_Hf": 0.44}, "Sr": {"effective_coordination_number": 5.22, "oxygen_bond_angstrom": 2.543, "share_of_its_oxygens_on_Si": 0.58, "share_of_its_oxygens_on_Hf": 0.5}}, "Si_O_Si_bridges": 42, "oxygens_on_one_Si": 12, "O_O_bonds": 0}, "structure_from_the_learned_potentials": {"cell_angstrom": [10.5, 10.5, 29.0], "elements": "O Si Si O O Si Si O O Si O O Si O O O O O Si O O O O O O O O O Si O O Si O O O Si Si O O O Si O O O Si O O Si O O Si Si Si O Si O O O O Si O O Si Si Si O Si Si O O O O O O Hf O Hf Hf O O O O Hf Hf O Hf O O O O O O Hf Hf O O Hf Hf O O Hf O O Hf Hf O O O O Hf Hf O O Hf O O Hf O O O O O Hf O O Hf O Hf O Hf O O O O Hf O O O Hf O O O O Hf O Al Al O O Sr Sr Sr Sr Sr O Sr O O O O O", "tags": "01110100000101101000111101010101000000001111011110100011100101011101100111221122212122111222121122112212222111121121112212121211122222121122112111111111111111111", "positions_angstrom": [[0.079, 10.281, 7.789], [8.133, 3.482, 11.801], [9.538, 5.713, 15.881], [1.343, 3.472, 9.908], [1.404, 2.57, 7.585], [6.668, 3.186, 9.219], [5.028, 10.358, 7.153], [2.867, 2.865, 5.475], [10.083, 4.404, 7.809], [9.795, 4.608, 6.197], [2.537, 8.238, 8.558], [7.765, 2.818, 10.361], [1.362, 2.436, 5.964], [5.814, 0.769, 13.643], [3.392, 7.604, 10.865], [9.0, 10.304, 5.63], [9.794, 7.311, 15.972], [5.268, 10.115, 8.733], [1.043, 3.939, 8.385], [8.203, 4.44, 5.846], [9.1, 9.041, 9.415], [8.691, 6.546, 9.69], [1.248, 1.592, 11.695], [1.786, 9.619, 10.88], [4.459, 1.349, 6.85], [7.283, 9.627, 12.608], [0.972, 0.906, 5.573], [6.132, 6.955, 10.586], [0.024, 10.211, 6.152], [4.59, 6.105, 12.451], [4.045, 9.175, 6.62], [4.71, 0.77, 9.842], [6.815, 3.069, 7.629], [0.403, 8.743, 5.63], [2.076, 5.134, 7.99], [9.358, 0.05, 8.841], [3.682, 5.298, 8.212], [0.218, 3.483, 5.437], [10.279, 6.094, 5.748], [7.656, 1.917, 5.51], [7.351, 5.891, 10.31], [4.21, 8.164, 17.334], [7.769, 5.085, 11.696], [3.163, 1.31, 9.817], [0.621, 7.326, 6.371], [5.51, 2.154, 9.624], [7.531, 2.736, 13.116], [4.326, 7.283, 13.629], [4.759, 8.792, 13.125], [2.228, 7.192, 6.16], [5.713, 10.035, 12.622], [4.264, 2.882, 6.321], [7.805, 0.562, 6.375], [8.265, 0.832, 7.92], [10.128, 1.572, 11.544], [3.25, 3.206, 11.745], [6.621, 4.81, 9.358], [6.435, 10.212, 6.371], [4.238, 3.925, 7.579], [4.572, 6.52, 10.845], [4.31, 6.599, 7.459], [0.676, 7.361, 10.348], [3.308, 7.849, 7.169], [2.35, 2.413, 10.735], [2.077, 8.286, 10.132], [9.744, 1.024, 10.068], [7.058, 3.302, 6.058], [9.897, 7.604, 9.347], [8.397, 5.299, 14.834], [5.545, 3.432, 5.442], [0.199, 7.421, 7.955], [9.754, 3.192, 11.85], [9.612, 7.537, 19.733], [4.155, 7.037, 19.895], [4.219, 3.819, 22.037], [0.337, 3.822, 23.512], [0.288, 9.086, 19.385], [5.637, 5.654, 19.325], [5.634, 5.574, 21.554], [3.104, 5.568, 21.749], [2.779, 0.317, 23.56], [9.389, 9.366, 17.795], [6.882, 2.068, 23.138], [2.206, 5.507, 19.623], [8.356, 5.569, 21.75], [6.883, 9.067, 23.138], [8.243, 0.442, 15.142], [1.31, 2.337, 15.351], [0.428, 4.904, 15.561], [8.028, 7.317, 23.561], [5.588, 3.822, 23.51], [5.632, 2.072, 21.552], [6.271, 1.155, 19.466], [1.634, 9.066, 23.139], [6.684, 10.398, 18.038], [1.578, 3.539, 19.382], [1.633, 5.568, 23.14], [4.22, 7.319, 22.039], [1.719, 10.037, 15.295], [10.255, 1.493, 17.405], [1.633, 2.068, 23.138], [0.337, 0.321, 23.511], [8.17, 1.793, 18.943], [9.47, 3.819, 22.038], [9.469, 7.32, 22.038], [0.337, 7.323, 23.514], [0.382, 2.072, 21.554], [5.346, 6.894, 14.829], [9.796, 0.234, 20.034], [3.472, 8.796, 19.025], [8.165, 3.774, 18.366], [3.106, 9.068, 21.75], [5.558, 5.564, 17.302], [2.188, 3.951, 16.262], [8.029, 0.317, 23.56], [1.83, 9.402, 17.934], [1.561, 0.812, 16.719], [1.813, 7.6, 19.614], [2.778, 7.315, 23.562], [3.105, 2.07, 21.748], [6.994, 7.037, 19.18], [8.355, 9.069, 21.75], [3.292, 2.267, 19.21], [2.779, 3.818, 23.563], [2.309, 5.51, 17.672], [9.469, 0.319, 22.036], [5.195, 2.298, 18.478], [8.3, 0.605, 17.127], [4.263, 0.23, 19.842], [4.218, 0.319, 22.037], [5.587, 0.323, 23.51], [0.384, 5.573, 21.555], [8.355, 2.07, 21.748], [5.586, 7.322, 23.513], [8.454, 7.525, 17.969], [0.384, 9.072, 21.554], [3.934, 4.209, 19.89], [3.475, 4.408, 14.971], [6.884, 5.568, 23.139], [5.634, 9.072, 21.555], [7.085, 7.918, 16.555], [2.953, 2.283, 17.238], [8.029, 3.818, 23.562], [0.032, 2.028, 19.449], [9.554, 3.78, 19.84], [7.682, 0.788, 13.475], [5.497, 7.198, 16.6], [1.74, 0.966, 19.199], [8.991, 5.482, 17.457], [2.424, 10.242, 13.014], [7.911, 7.922, 14.341], [6.011, 4.103, 15.195], [9.557, 2.78, 14.758], [2.304, 4.936, 12.912], [7.832, 2.797, 16.597], [1.796, 7.727, 16.106], [4.046, 5.388, 9.803], [6.759, 4.074, 19.593], [2.768, 7.288, 13.936], [4.973, 0.018, 11.252], [9.398, 0.828, 12.76]]}, "structure_after_r2SCAN": {"cell_angstrom": [10.5, 10.5, 29.0], "elements": "O Si Si O O Si Si O O Si O O Si O O O O O Si O O O O O O O O O Si O O Si O O O Si Si O O O Si O O O Si O O Si O O Si Si Si O Si O O O O Si O O Si Si Si O Si Si O O O O O O Hf O Hf Hf O O O O Hf Hf O Hf O O O O O O Hf Hf O O Hf Hf O O Hf O O Hf Hf O O O O Hf Hf O O Hf O O Hf O O O O O Hf O O Hf O Hf O Hf O O O O Hf O O O Hf O O O O Hf O Al Al O O Sr Sr Sr Sr Sr O Sr O O O O O", "tags": "01110100000101101000111101010101000000001111011110100011100101011101100111221122212122111222121122112212222111121121112212121211122222121122112111111111111111111", "positions_angstrom": [[0.079, 10.281, 7.789], [8.171, 3.504, 11.761], [9.735, 5.721, 15.65], [1.363, 3.499, 9.906], [1.404, 2.57, 7.585], [6.681, 3.196, 9.212], [5.028, 10.358, 7.153], [2.867, 2.865, 5.475], [10.083, 4.404, 7.809], [9.795, 4.608, 6.197], [2.537, 8.238, 8.558], [7.799, 2.832, 10.328], [1.362, 2.436, 5.964], [5.872, 0.738, 13.605], [3.413, 7.593, 10.839], [9.0, 10.304, 5.63], [9.991, 7.318, 15.748], [5.268, 10.115, 8.733], [1.043, 3.939, 8.385], [8.203, 4.44, 5.846], [9.099, 9.048, 9.421], [8.726, 6.549, 9.686], [1.29, 1.628, 11.654], [1.856, 9.655, 10.872], [4.459, 1.349, 6.85], [7.358, 9.688, 12.446], [0.972, 0.906, 5.573], [6.164, 6.991, 10.489], [0.024, 10.211, 6.152], [4.692, 6.083, 12.36], [4.045, 9.175, 6.62], [4.713, 0.787, 9.817], [6.815, 3.069, 7.629], [0.403, 8.743, 5.63], [2.076, 5.134, 7.99], [9.358, 0.05, 8.841], [3.682, 5.298, 8.212], [0.218, 3.483, 5.437], [10.279, 6.094, 5.748], [7.656, 1.917, 5.51], [7.37, 5.903, 10.27], [4.43, 8.171, 17.171], [7.77, 5.096, 11.658], [3.17, 1.326, 9.748], [0.621, 7.326, 6.371], [5.527, 2.164, 9.619], [7.576, 2.734, 13.061], [4.455, 7.256, 13.543], [4.868, 8.763, 13.019], [2.228, 7.192, 6.16], [5.781, 10.034, 12.546], [4.264, 2.882, 6.321], [7.805, 0.562, 6.375], [8.265, 0.832, 7.92], [10.178, 1.603, 11.493], [3.334, 3.186, 11.68], [6.639, 4.82, 9.322], [6.435, 10.212, 6.371], [4.238, 3.925, 7.579], [4.615, 6.539, 10.784], [4.31, 6.599, 7.459], [0.687, 7.415, 10.358], [3.308, 7.849, 7.169], [2.388, 2.428, 10.69], [2.103, 8.311, 10.136], [9.783, 1.049, 10.028], [7.058, 3.302, 6.058], [9.913, 7.62, 9.347], [8.602, 5.31, 14.597], [5.545, 3.432, 5.442], [0.199, 7.421, 7.955], [9.792, 3.224, 11.794], [9.818, 7.52, 19.534], [4.357, 7.035, 19.701], [4.435, 3.825, 21.829], [0.553, 3.828, 23.304], [0.484, 9.077, 19.19], [5.845, 5.657, 19.127], [5.85, 5.58, 21.346], [3.32, 5.575, 21.541], [2.994, 0.324, 23.352], [9.603, 9.346, 17.602], [7.098, 2.074, 22.93], [2.408, 5.517, 19.436], [8.572, 5.575, 21.542], [7.099, 9.073, 22.93], [8.343, 0.37, 15.017], [1.515, 2.344, 15.169], [0.63, 4.916, 15.332], [8.244, 7.323, 23.354], [5.804, 3.828, 23.302], [5.847, 2.078, 21.344], [6.488, 1.142, 19.3], [1.85, 9.072, 22.931], [6.902, 10.346, 17.916], [1.794, 3.557, 19.23], [1.849, 5.574, 22.932], [4.436, 7.325, 21.831], [1.971, 10.05, 15.184], [10.44, 1.507, 17.196], [1.849, 2.074, 22.93], [0.553, 0.328, 23.303], [8.357, 1.793, 18.748], [9.686, 3.825, 21.83], [9.685, 7.326, 21.83], [0.552, 7.329, 23.306], [0.598, 2.079, 21.346], [5.532, 6.879, 14.682], [10.031, 0.251, 19.826], [3.681, 8.799, 18.848], [8.351, 3.771, 18.156], [3.322, 9.074, 21.542], [5.759, 5.566, 17.115], [2.396, 3.988, 16.057], [8.244, 0.324, 23.352], [2.047, 9.414, 17.794], [1.785, 0.866, 16.561], [2.013, 7.591, 19.425], [2.994, 7.322, 23.354], [3.321, 2.076, 21.541], [7.186, 7.057, 18.98], [8.571, 9.075, 21.542], [3.532, 2.297, 18.999], [2.995, 3.824, 23.355], [2.498, 5.517, 17.481], [9.685, 0.326, 21.828], [5.43, 2.277, 18.285], [8.492, 0.568, 16.977], [4.452, 0.249, 19.649], [4.434, 0.326, 21.829], [5.802, 0.329, 23.302], [0.6, 5.579, 21.347], [8.571, 2.076, 21.54], [5.802, 7.328, 23.305], [8.654, 7.502, 17.775], [0.599, 9.078, 21.346], [4.162, 4.225, 19.678], [3.661, 4.421, 14.756], [7.1, 5.574, 22.931], [5.85, 9.078, 21.347], [7.301, 7.909, 16.36], [3.195, 2.359, 17.034], [8.245, 3.824, 23.354], [0.25, 2.058, 19.241], [9.753, 3.79, 19.619], [7.733, 0.803, 13.398], [5.709, 7.204, 16.432], [1.957, 1.032, 18.892], [9.183, 5.474, 17.22], [2.62, 10.401, 12.94], [8.125, 7.976, 14.161], [6.193, 4.13, 14.992], [9.732, 2.755, 14.624], [2.357, 4.978, 12.786], [8.013, 2.788, 16.406], [1.974, 7.739, 15.989], [4.065, 5.378, 9.79], [6.97, 4.091, 19.401], [2.903, 7.241, 13.86], [4.961, 0.066, 11.24], [9.453, 0.863, 12.704]]}, "run_times": ["melt and quench of 2 cells with the learned potential PET-MAD, 64 runs (161 atoms): 2,512 to 5,317 s each on 4 vCPUs (AMD EPYC, Intel Xeon).", "r²SCAN relaxation, 128 runs (161 atoms): 124 to 1,238 s each on 16 vCPUs (AMD EPYC, Intel Xeon).", "HSE06 single point, 4 runs (161 atoms): 548 to 778 s each on 16 vCPUs (AMD EPYC, Intel Xeon)."]}